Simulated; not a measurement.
{"formula": "Rb(NH3)2F", "space_group": "C2/c", "property": "spin–orbit splittings at the band edges", "method": {"name": "r²SCAN with spin–orbit coupling", "program": "dft", "known_error": "In our tests on 11 semiconductors with no atom heavier than tellurium, r²SCAN's split-off energies were typically 5% under the measured ones (in Carrier and Wei, arXiv:cond-mat/0403409), while its gaps are usually too narrow, and its spin splittings have had only one test against measurement (Sakano et al., arXiv:1205.3005)."}, "notes": ["The bands, and so the gap, were made self-consistent with spin–orbit coupling, with no atom moved.", "The crystal has an inversion, which with time reversal keeps every level twofold, so no band's spins are split.", "The remaining notes are on the crystal's structure and ground state.", "The gap in r²SCAN is typically 20 to 30% too narrow, by our tests."], "structure": {"cell": {"a": 6.336, "b": 11.369, "c": 5.599, "beta": 99.85}, "sites": [["Rb", "4e", 0, 0.1634, 0.25], ["N", "8f", 0.2317, 0.4275, 0.1181], ["H", "8f", 0.1039, 0.3907, 1.0077], ["H", "8f", 0.1718, 0.1417, 0.8165], ["H", "8f", 0.1831, 0.4661, 0.2629], ["F", "4e", 0, 0.7269, 0.25]], "relaxed_in": "r²SCAN", "starting_structure": "a calculated one from the Alexandria database"}, "values": {"r²SCAN_gap_without_the_coupling_eV": 5.11, "r²SCAN_gap_with_the_coupling_eV": 5.11, "valence_top_at": "Γ", "conduction_bottom_at": "Γ", "valence_spin_splitting_meV": 0, "valence_spin_splitting_coefficient_α_eV_Å": 0, "conduction_spin_splitting_meV": 0, "conduction_spin_splitting_coefficient_α_eV_Å": 0}, "ground_state": {"method": "r²SCAN", "program": "dft", "energy_above_hull_meV_per_atom": 18, "magnetic_order": "none"}, "notes_on_the_results": {"notes": ["Without the coupling, neither edge is a threefold level that lies clear of the other bands, so no split-off energy is given."]}, "run_times": {"this_property": ["r²SCAN+SOC single point with band energies (20 atoms, 45 k-points, with a search for the band edges over many further k-points): 15 s on 16 vCPUs (Intel Xeon)."]}}